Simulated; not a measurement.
{"formula": "Sc2MgRh", "space_group": "P4/mmm", "property": "electric field gradients and quadrupole couplings", "method": {"name": "r²SCAN", "program": "dft", "known_error": "In our tests on 74 crystals, 83 quadrupole couplings of various elements lay typically 10% from the measured ones, and within 25% four times in five, though small ones can be far off."}, "notes": ["The gradients are for atoms at rest. Vzz is the tensor's principal value of largest size. A coupling is the size of eQVzz/h, for the isotope's tabulated quadrupole moment Q (Stone, IAEA, INDC(NDS)-0833, 2021)."], "caution": "Some of these results are doubtful; see the notes after them.", "structure": {"cell": {"a": 3.274, "c": 7.463}, "sites": [["Sc", "2g", 0, 0, 0.2922], ["Mg", "1c", 0.5, 0.5, 0], ["Rh", "1d", 0.5, 0.5, 0.5]], "relaxed_in": "r²SCAN", "starting_structure": "a calculated one from the Alexandria database"}, "values": {"sites": {"Sc": {"Vzz_1e21_V_per_m2": 0.85, "asymmetry": 0.0, "Vzz_axis": "along c (towards a neighbouring Sc)", "isotope": "45Sc", "quadrupole_coupling_size_MHz": 4.52, "highest_NQR_line_MHz": 0.969}, "Mg": {"Vzz_1e21_V_per_m2": 0.48, "asymmetry": 0.0, "isotope": "25Mg", "quadrupole_coupling_size_MHz": 2.32, "highest_NQR_line_MHz": 0.695}, "Rh": {"Vzz_1e21_V_per_m2": -1.83, "asymmetry": 0.0}}}, "ground_state": {"method": "r²SCAN", "program": "dft", "energy_above_hull_meV_per_atom": 10, "magnetic_order": "none"}, "notes_on_the_results": {"notes": ["At Mg and Rh, a coarser mesh of k-points may change the gradient by up to a quarter, or by 0.04 × 10²¹ V/m² where it is small.", "The remaining notes are on the crystal's structure and ground state.", "The crystal's relaxation began in space group Pmmm with 4 atoms in the primitive cell, and ended within 0.03 Å of the higher symmetry of space group P4/mmm."]}, "run_times": {"this_property": ["r²SCAN single point with electric field gradients (4 atoms, 12,500 k-points): 14 s on 16 vCPUs (AMD EPYC).", "r²SCAN single point with electric field gradients (4 atoms, 5,054 k-points): 21 s on 4 vCPUs (AMD EPYC).", "Together these used 5.1 vCPU-minutes."]}}